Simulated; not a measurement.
{"material": "CuAu(101) on ZrO₂(001) (tetragonal zirconia structure)", "family": "metal films on oxides and halides", "design": {"metal": "CuAu(101)", "substrate": "t-ZrO2(001)"}, "interface": "CuAu(101) on ZrO₂(001) (tetragonal zirconia structure)", "metal_structure": "L1₀", "model": "A clean film on a clean face, at 0 K. It is strained to a common cell with at least six of its atoms to a layer, and never to a smaller one or a multiple of that, even where the two lattices match, so it usually meets the face at many different sites. The work of adhesion is the work to part them, or twice the metal's surface energy if that is less. The contact angle follows from it by the Young–Dupré equation.", "method": "r²SCAN+rVV10 with PAW at 450 eV, in the DFT code. The learned potential PET-MAD searched for the face's reconstruction and the film's placing, and DFT relaxed the lowest that it found, with the ceramic's lower half held and the film's outer layers rigid. There is no dipole correction. Each material's crystal and surface energy, and an insulator's band edges, were calculated once beforehand, and aren't among this design's timed runs.", "check_against_measurements": {"summary": "The work of adhesion was compared with published wetting, mostly read at second hand (Harding 1970, Ogino 1973, Li 1992, Gladkikh 2015, and others). Nearly all is of liquid drops, whose works were divided by 0.78, the median ratio of the liquids' measured tensions to the calculated surface energies. On 46 pairs, changes were 0.73 J/m² off, against 0.84 for predicting none, but changes of substrate alone were no better than predicting none, and Fe, Co and Ni on silica came out about 1 J/m² too low. So the least change is supported only for a change of metal. A single contact angle, fitted to all pairs, does better, at 0.60. Pairs that reacted in the laboratory were left out, though some are allowed here, such as Ti on MgO. The angle was not scored, and the height and the barrier are unchecked. Three pairs that were found later, on Y₂O₃ and BaTiO₃, were missed by 0.4 to 0.6 J/m², and leave those figures nearly as they are. Only 16 of the listed crystals were compared, so the rest are unchecked, as are films of Sb, Bi and compounds.", "properties": {"work of adhesion": {"bar": "missed, with an error in a change of 0.73 J/m² where at most 0.45 was allowed, and 73% of signs right where 80% were needed", "least_change_taken_as_resolved": "0.8 J/m²"}}, "failed": {"a work of adhesion's change between two substrates": "an error in a change of 0.68 J/m², against a bar of 0.45 and 0.60 for predicting no change"}}, "warnings": ["The film is perfectly ordered, and none of its elements is let gather at a face. Its contact angle is only formal."], "work_of_adhesion_J_per_m2": 0.81, "work_to_part_J_per_m2": 0.81, "work_to_part_before_sides_relax_J_per_m2": 1.15, "work_to_part_by_PET_MAD_J_per_m2": 0.52, "given_back_as_sides_relax_J_per_m2": {"film": 0.13, "ceramic": 0.2}, "contact_angle_degrees": 115, "metal_surface_energy_J_per_m2": 1.41, "ceramic_surface_energy_mean_of_both_faces_J_per_m2": 1.67, "first_layer_above_highest_ceramic_atom_angstrom": 2.08, "first_layer_to_nearest_ceramic_atom": {"Au–O": {"least_angstrom": 2.41, "mean_angstrom": 2.93, "film_atoms": 5, "film_atoms_near_the_least": 1, "near_means_within_angstrom": 0.35}, "Au–Zr": {"least_angstrom": 3.03, "mean_angstrom": 3.4, "film_atoms": 5, "film_atoms_near_the_least": 1, "near_means_within_angstrom": 0.35}, "Cu–O": {"least_angstrom": 2.01, "mean_angstrom": 2.27, "film_atoms": 5, "film_atoms_near_the_least": 4, "near_means_within_angstrom": 0.35}, "Cu–Zr": {"least_angstrom": 3.23, "mean_angstrom": 3.29, "film_atoms": 5, "film_atoms_near_the_least": 5, "near_means_within_angstrom": 0.35}}, "in_the_top_angstrom_of_a_cell_of_the_bare_face": "1 O and 1 Zr", "area_angstrom2": 64.6, "film_principal_strains": [0.0575, -0.054], "angle_as_laid_between_film_shortest_in_plane_bond_and_face_shortest_repeat_degrees": 23.2, "k_mesh": [5, 2, 1], "electron_barrier_with_HSE06_edges_eV": 1.34, "ceramic_HSE06_gap_on_its_mesh_eV": 5.71, "barrier_range_over_the_middle_atoms_eV": 0.54, "barrier_definition": "The bulk's HSE06 conduction edge, lined up on the electrostatic potential at the slab's middle atoms, less the slab's r²SCAN+rVV10 Fermi level. The range is the span of those atoms' line-ups. That span is between single sites of a thin, relaxed slab, and isn't the mean's error. In 173 test designs the innermost atoms alone moved the mean by at most about 0.25 eV.", "bulk_HSE06_and_r2SCAN_edges_seconds_on_16_CPUs": 43, "crystals": ["CuAu is indexed in P4/mmm, with a = 2.845 Å, c = 3.533 Å, as DFT relaxed it. It started from the Crystallography Open Database's entry 9004223, which PET-MAD relaxed first."], "structure_relaxed_by_PET_MAD": {"cell_angstrom": [[3.593, 3.593, 0.0], [-7.187, 10.78, 0.0], [0.0, 0.0, 29.672]], "elements": ["O", "O", "O", "O", "O", "Zr", "Zr", "Zr", "Zr", "Zr", "O", "O", "O", "O", "O", "O", "O", "O", "O", "O", "Zr", "Zr", "Zr", "Zr", "Zr", "O", "O", "O", "O", "O", "O", "O", "O", "O", "O", "Zr", "Zr", "Zr", "Zr", "Zr", "O", "O", "O", "O", "O", "O", "O", "O", "O", "O", "Zr", "Zr", "Zr", "Zr", "Zr", "O", "O", "O", "O", "O", "Cu", "Cu", "Cu", "Cu", "Cu", "Au", "Au", "Au", "Au", "Au", "Cu", "Cu", "Cu", "Cu", "Cu", "Au", "Au", "Au", "Au", "Au", "Cu", "Cu", "Cu", "Cu", "Cu", "Au", "Au", "Au", "Au", "Au", "Cu", "Cu", "Cu", "Cu", "Cu", "Au", "Au", "Au", "Au", "Au"], "positions_angstrom": [[-1.832, 7.185, 5.5], [-1.832, 10.779, 5.5], [-5.426, 10.779, 5.5], [1.761, 3.592, 5.5], [-1.832, 3.592, 5.5], [-3.631, 7.185, 6.444], [-3.631, 10.779, 6.444], [3.556, 3.592, 6.444], [-0.037, 3.592, 6.444], [-0.037, 7.185, 6.444], [-3.624, 8.982, 7.387], [-3.624, 12.576, 7.387], [-0.031, 1.795, 7.387], [-0.031, 5.389, 7.387], [-0.031, 8.982, 7.387], [-1.818, 7.186, 8.101], [-1.818, 10.779, 8.101], [-5.412, 10.779, 8.101], [1.775, 3.592, 8.101], [-1.818, 3.592, 8.101], [-1.796, 8.983, 9.085], [-5.389, 8.983, 9.085], [-5.389, 12.576, 9.085], [1.798, 5.389, 9.085], [-1.796, 5.389, 9.085], [-3.594, 8.984, 10.118], [-3.594, 12.577, 10.118], [-0.0, 1.797, 10.118], [-0.0, 5.39, 10.118], [-3.594, 5.39, 10.118], [-1.768, 7.244, 10.75], [-1.828, 10.703, 10.795], [-5.399, 10.771, 10.772], [1.793, 3.598, 10.781], [-1.788, 3.608, 10.766], [-3.577, 7.193, 11.652], [-3.626, 10.674, 11.765], [-3.595, 14.351, 11.731], [0.001, 3.646, 11.745], [0.024, 7.291, 11.729], [-4.034, 8.863, 12.688], [-3.704, 12.509, 12.739], [-0.019, 1.802, 12.728], [0.044, 5.498, 12.744], [0.332, 9.079, 12.662], [-1.707, 7.425, 13.537], [-2.149, 10.533, 13.6], [-5.576, 10.738, 13.509], [1.743, 3.621, 13.479], [-1.624, 3.667, 13.487], [-1.889, 8.974, 14.793], [-5.568, 8.872, 14.308], [1.709, 1.787, 14.332], [1.811, 5.453, 14.34], [-1.737, 5.519, 14.307], [-3.884, 8.576, 15.36], [-3.744, 12.493, 15.381], [-0.024, 1.853, 15.392], [0.081, 5.726, 15.354], [0.088, 9.072, 15.229], [-1.86, 7.216, 17.638], [-6.618, 17.04, 17.278], [-3.944, 12.364, 17.381], [-0.757, 11.65, 17.295], [-6.96, 12.698, 17.394], [-2.651, 9.947, 17.565], [-0.025, 8.963, 17.656], [-5.319, 14.658, 17.593], [-2.006, 14.013, 17.601], [-8.23, 15.085, 17.623], [-1.502, 9.228, 19.807], [-5.829, 19.362, 19.825], [-3.665, 14.292, 19.687], [-4.293, 10.018, 19.788], [-6.622, 14.968, 19.798], [0.236, 11.084, 19.746], [-7.561, 17.484, 19.733], [-5.456, 12.489, 19.694], [-2.554, 11.86, 19.679], [-4.77, 16.704, 19.703], [-1.922, 6.894, 21.956], [-6.234, 16.956, 21.956], [-4.078, 11.925, 21.956], [-1.203, 11.206, 21.956], [-3.359, 16.237, 21.956], [-3.0, 9.41, 21.956], [-0.125, 8.691, 21.956], [-5.156, 14.441, 21.956], [-2.281, 13.722, 21.956], [-8.031, 15.159, 21.956], [-1.639, 8.591, 24.172], [-5.951, 18.653, 24.172], [-3.795, 13.622, 24.172], [-0.92, 12.903, 24.172], [-6.67, 14.34, 24.172], [0.158, 10.388, 24.172], [-7.748, 16.856, 24.172], [-5.592, 11.825, 24.172], [-2.717, 11.106, 24.172], [-4.873, 16.137, 24.172]]}, "structure_relaxed_by_DFT": {"cell_angstrom": [[3.593, 3.593, 0.0], [-7.187, 10.78, 0.0], [0.0, 0.0, 29.672]], "elements": ["O", "O", "O", "O", "O", "Zr", "Zr", "Zr", "Zr", "Zr", "O", "O", "O", "O", "O", "O", "O", "O", "O", "O", "Zr", "Zr", "Zr", "Zr", "Zr", "O", "O", "O", "O", "O", "O", "O", "O", "O", "O", "Zr", "Zr", "Zr", "Zr", "Zr", "O", "O", "O", "O", "O", "O", "O", "O", "O", "O", "Zr", "Zr", "Zr", "Zr", "Zr", "O", "O", "O", "O", "O", "Cu", "Cu", "Cu", "Cu", "Cu", "Au", "Au", "Au", "Au", "Au", "Cu", "Cu", "Cu", "Cu", "Cu", "Au", "Au", "Au", "Au", "Au", "Cu", "Cu", "Cu", "Cu", "Cu", "Au", "Au", "Au", "Au", "Au", "Cu", "Cu", "Cu", "Cu", "Cu", "Au", "Au", "Au", "Au", "Au"], "positions_angstrom": [[-1.832, 7.185, 5.5], [-1.832, 10.779, 5.5], [-5.426, 10.779, 5.5], [1.761, 3.592, 5.5], [-1.832, 3.592, 5.5], [-3.631, 7.185, 6.444], [-3.631, 10.779, 6.444], [3.556, 3.592, 6.444], [-0.037, 3.592, 6.444], [-0.037, 7.185, 6.444], [-3.624, 8.982, 7.387], [-3.624, 12.576, 7.387], [-0.031, 1.795, 7.387], [-0.031, 5.389, 7.387], [-0.031, 8.982, 7.387], [-1.818, 7.186, 8.101], [-1.818, 10.779, 8.101], [-5.412, 10.779, 8.101], [1.775, 3.592, 8.101], [-1.818, 3.592, 8.101], [-1.796, 8.983, 9.085], [-5.389, 8.983, 9.085], [-5.389, 12.576, 9.085], [1.798, 5.389, 9.085], [-1.796, 5.389, 9.085], [-3.594, 8.984, 10.118], [-3.594, 12.577, 10.118], [0.0, 1.797, 10.118], [0.0, 5.39, 10.118], [-3.594, 5.39, 10.118], [-1.771, 7.23, 10.708], [-1.823, 10.71, 10.771], [-5.404, 10.776, 10.74], [1.795, 3.593, 10.748], [-1.789, 3.599, 10.733], [-3.567, 7.19, 11.669], [-3.63, 10.688, 11.774], [-3.596, 14.351, 11.738], [-0.002, 3.616, 11.749], [0.018, 7.259, 11.731], [-4.023, 8.875, 12.654], [-3.676, 12.527, 12.716], [-0.016, 1.789, 12.71], [0.026, 5.462, 12.707], [0.286, 9.052, 12.639], [-1.741, 7.39, 13.437], [-2.146, 10.548, 13.556], [-5.524, 10.748, 13.48], [1.736, 3.615, 13.453], [-1.661, 3.637, 13.443], [-1.896, 8.956, 14.723], [-5.55, 8.881, 14.318], [1.711, 1.786, 14.35], [1.787, 5.435, 14.362], [-1.769, 5.492, 14.278], [-3.842, 8.455, 15.258], [-3.728, 12.52, 15.329], [-0.035, 1.855, 15.34], [0.024, 5.795, 15.266], [0.068, 9.03, 15.191], [-1.854, 7.302, 17.578], [-6.735, 17.068, 17.179], [-3.938, 12.464, 17.331], [-0.697, 11.657, 17.212], [-6.927, 12.664, 17.339], [-2.636, 10.008, 17.463], [0.005, 9.015, 17.597], [-5.384, 14.726, 17.485], [-1.912, 14.024, 17.491], [-8.256, 15.017, 17.531], [-1.502, 9.308, 19.725], [-5.772, 19.455, 19.743], [-3.645, 14.332, 19.554], [-4.265, 10.093, 19.728], [-6.634, 15.033, 19.713], [0.254, 11.139, 19.671], [-7.515, 17.575, 19.64], [-5.444, 12.537, 19.598], [-2.521, 11.924, 19.579], [-4.746, 16.72, 19.638], [-1.923, 6.858, 21.855], [-6.235, 16.92, 21.855], [-4.079, 11.889, 21.855], [-1.205, 11.17, 21.855], [-3.361, 16.201, 21.855], [-3.001, 9.373, 21.855], [-0.127, 8.655, 21.855], [-5.158, 14.404, 21.855], [-2.283, 13.686, 21.855], [-8.032, 15.123, 21.855], [-1.64, 8.554, 24.071], [-5.953, 18.616, 24.071], [-3.797, 13.585, 24.071], [-0.922, 12.867, 24.071], [-6.671, 14.304, 24.071], [0.156, 10.351, 24.071], [-7.75, 16.82, 24.071], [-5.593, 11.789, 24.071], [-2.719, 11.07, 24.071], [-4.875, 16.101, 24.071]]}, "run_times": ["search of a film's placings with PET-MAD (100 atoms): 101 s on 16 vCPUs (AMD EPYC).", "r²SCAN+rVV10 relaxation of a slab, 5 runs (40 to 100 atoms): 129 to 227 s each on 16 vCPUs (AMD EPYC, Intel Xeon).", "r²SCAN+rVV10 levels of a slab (100 atoms): 80 s on 16 vCPUs (AMD EPYC)."]}